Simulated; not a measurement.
{"formula": "C19H17Cl2PPd", "space_group": "P-1", "property": "band gap", "method": {"name": "HSE06, without phonons or spin–orbit coupling, but for the values that name the coupling", "program": "dft", "known_error": ""}, "notes": ["If this gap lies between the filled and the empty d levels of Pd, excitations within that shell can absorb light far below it.", "Coordinates of k are in the reciprocal axes of the conventional cell."], "structure": {"cell": {"a": 9.208, "b": 10.127, "c": 10.625, "alpha": 100.09, "beta": 97.29, "gamma": 112.95}, "sites": [["Pd", "2i", 0.1627, 0.1749, 0.0513], ["C", "2i", 0.0266, 0.5897, 0.1533], ["C", "2i", 0.072, 0.4784, 0.1736], ["C", "2i", 0.0935, 0.3347, 0.5583], ["C", "2i", 0.1176, 0.2194, 0.5969], ["C", "2i", 0.1441, 0.7329, 0.1706], ["C", "2i", 0.1435, 0.3777, 0.4482], ["C", "2i", 0.1906, 0.1455, 0.5236], ["C", "2i", 0.2186, 0.3053, 0.3753], ["C", "2i", 0.2356, 0.5098, 0.2126], ["C", "2i", 0.2395, 0.1867, 0.4128], ["C", "2i", 0.3066, 0.7647, 0.2093], ["C", "2i", 0.3094, 0.8979, 0.7219], ["C", "2i", 0.3334, 0.8266, 0.6074], ["C", "2i", 0.3531, 0.6538, 0.2307], ["C", "2i", 0.3442, 0.8616, 0.839], ["C", "2i", 0.3925, 0.7199, 0.6105], ["C", "2i", 0.4038, 0.7551, 0.8421], ["C", "2i", 0.4292, 0.6836, 0.7277], ["C", "2i", 0.4937, 0.5687, 0.7314], ["P", "2i", 0.2849, 0.3574, 0.2308], ["H", "2i", 0.0196, 0.6338, 0.8421], ["H", "2i", 0.0365, 0.3925, 0.6147], ["H", "2i", 0.1, 0.4348, 0.8778], ["H", "2i", 0.1084, 0.8194, 0.153], ["H", "2i", 0.0796, 0.1866, 0.6833], ["H", "2i", 0.1247, 0.4683, 0.4198], ["H", "2i", 0.2061, 0.053, 0.5511], ["H", "2i", 0.2629, 0.9809, 0.7214], ["H", "2i", 0.2916, 0.1256, 0.3543], ["H", "2i", 0.3053, 0.8528, 0.5151], ["H", "2i", 0.324, 0.9163, 0.928], ["H", "2i", 0.3984, 0.876, 0.222], ["H", "2i", 0.4105, 0.6643, 0.5209], ["H", "2i", 0.4309, 0.7267, 0.9333], ["H", "2i", 0.4804, 0.6804, 0.2591], ["H", "2i", 0.4509, 0.4862, 0.6375], ["H", "2i", 0.455, 0.5121, 0.808], ["Cl", "2i", 0.0217, 0.9826, 0.8512], ["Cl", "2i", 0.3269, 0.3211, 0.9395]], "relaxed_in": "r²SCAN+rVV10", "starting_structure": "a measured one from the Crystallography Open Database"}, "values": {"band_gap_eV": 3.46, "gap_type": "indirect", "valence_top_at": "zone-boundary point k = (0, 0.5, 0)", "conduction_bottom_at": "zone-boundary point k = (0.5, −0.5, 0.5)", "least_direct_gap_eV": 3.52, "least_direct_gap_at": "zone-boundary point k = (0, 0, 0.5)", "band_gap_with_spin_orbit_eV": 3.43}, "ground_state": {"method": "r²SCAN+rVV10", "program": "dft", "energy_above_hull_meV_per_atom": 140, "band_gap_eV": 2.38, "magnetic_order": "none"}, "notes_on_the_results": {"notes": ["The gap with spin–orbit coupling is HSE06's, less the 0.03 eV that the coupling takes from the gap in r²SCAN on this structure."]}, "run_times": {"this_property": ["HSE06 single point with band energies (80 atoms, 8 k-points, bands at 5 k-points): 40 s on 32 vCPUs (AMD EPYC).", "r²SCAN single point, 2 runs (80 atoms): 10 s (18 k-points) and 19 s (48 k-points) on 16 vCPUs (AMD EPYC).", "r²SCAN single point with band energies, 2 runs (80 atoms, 18 k-points): 18 s (bands at 38 k-points) and 21 s (bands at 45 k-points) on 16 vCPUs (AMD EPYC).", "r²SCAN+SOC single point with band energies (80 atoms, 18 k-points, with a search for the band edges over many further k-points): 35 s on 16 vCPUs (AMD EPYC).", "Together these used 49 vCPU-minutes.", "Of these, the runs added for a study of the band edges with spin–orbit coupling (methods run: r²SCAN, r²SCAN+SOC) used 27 vCPU-minutes.", "A calculation may also rest on runs that weren't added for it."]}}